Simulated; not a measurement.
{"formula": "La2RhAgIn", "space_group": "P2_1/m", "property": "Bader charges", "method": {"name": "r²SCAN, with Bader's analysis of the density", "program": "our DFT code", "known_error": "In our tests on over 100 crystals, our DFT code's and VASP's mean charges of an element differed by 0.01 e in the median, and by about 0.3 e at most, in perchlorates, where our DFT code's match a calculation with all the electrons."}, "notes": ["Sites are numbered by element in the order of the structure's list, and are given only where an element's atoms differ by 0.05 e or more.", "A Bader charge is not an oxidation state: in a salt it's usually smaller, and in an alloy it also counts how the atoms share the space.", "Our own script averages the atoms' charges, and gives any maximum of the density on a bond between two like atoms of a non-metal or metalloid to those atoms.", "Electrons between the atoms, as in an electride, count as an atom's unless the density has a maximum there."], "values": {"mean_charges_e": {"La": 1.35, "Rh": -1.34, "Ag": -1.11, "In": -0.24}, "charges_of_unlike_sites_e": {"La1": 1.37, "La2": 1.32}, "mean_basin_volumes_Å3": {"La": 24.8, "Rh": 24.6, "Ag": 30.7, "In": 25.9}}, "structure": {"cell": {"a": 7.783, "b": 4.286, "c": 8.426, "beta": 111.47}, "sites": [["La", "2e", 0.0282, 0.25, 0.2249], ["La", "2e", 0.6492, 0.25, 0.3849], ["Rh", "2e", 0.1121, 0.25, 0.6191], ["Ag", "2e", 0.6746, 0.25, 0.8142], ["In", "2e", 0.3441, 0.25, 0.9539]], "relaxed_in": "r²SCAN", "starting_structure": "a calculated one from the Alexandria database"}, "ground_state": {"method": "r²SCAN", "program": "our DFT code", "energy_above_hull_meV_per_atom": 56, "magnetic_order": "none"}, "run_times": {"this_property": ["Our DFT code, r²SCAN single point with Bader charges (10 atoms, 360 k-points): 21 s on 16 vCPUs (AMD EPYC)."]}}